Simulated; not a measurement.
{"formula": "Y4CoSe3", "space_group": "P2/c", "property": "Bader charges", "method": {"name": "r²SCAN, with Bader's analysis of the density", "program": "our DFT code", "known_error": "In our tests on over 100 crystals, our DFT code's and VASP's mean charges of an element differed by 0.01 e in the median, and by about 0.3 e at most, in perchlorates, where our DFT code's match a calculation with all the electrons."}, "notes": ["Sites are numbered by element in the order of the structure's list, and are given only where an element's atoms differ by 0.05 e or more.", "A Bader charge is not an oxidation state: in a salt it's usually smaller, and in an alloy it also counts how the atoms share the space.", "Our own script averages the atoms' charges, and gives any maximum of the density on a bond between two like atoms of a non-metal or metalloid to those atoms.", "The remaining notes are on the crystal's structure and ground state.", "r²SCAN can choose the wrong magnetic order, or give one to a crystal that really has none."], "caution": "The crystal's structure or ground state is in some doubt; see the notes after the results.", "values": {"mean_charges_e": {"Y": 1.68, "Co": -2.28, "Se": -1.48}, "charges_of_unlike_sites_e": {"Y1": 1.63, "Y2": 1.72}, "mean_basin_volumes_Å3": {"Y": 16.4, "Co": 30.1, "Se": 32.6}}, "structure": {"cell": {"a": 7.192, "b": 8.21, "c": 6.949, "beta": 109.28}, "sites": [["Y", "4g", 0.2221, 0.1142, 0.0023], ["Y", "4g", 0.2311, 0.346, 0.4769], ["Co", "2e", 0, 0.1196, 0.25], ["Se", "2e", 0, 0.6151, 0.25], ["Se", "2f", 0.5, 0.3849, 0.25], ["Se", "2f", 0.5, 0.875, 0.25]], "relaxed_in": "r²SCAN", "starting_structure": "a calculated one from the Alexandria database"}, "ground_state": {"method": "r²SCAN", "program": "our DFT code", "energy_above_hull_meV_per_atom": 30, "magnetic_order": "antiferromagnetic"}, "notes_on_the_results": {"notes": ["The remaining notes are on the crystal's structure and ground state.", "Calculated moments can open a gap as narrow as this crystal's in one that is really a metal, as r²SCAN's do in TaSe₂, though a real gap may also be wider."]}, "run_times": {"this_property": ["Our DFT code, r²SCAN single point with Bader charges (32 atoms, 75 k-points, spin-polarised): 2.1 min on 16 vCPUs (AMD EPYC)."]}}